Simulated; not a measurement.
{"formula": "Mg3Ga2Se6", "space_group": "R3", "property": "electric field gradients and quadrupole couplings", "method": {"name": "r²SCAN+rVV10", "program": "dft", "known_error": "In our tests on 74 crystals, 83 quadrupole couplings of various elements lay typically 10% from the measured ones, and within 25% four times in five, though small ones can be far off."}, "notes": ["The gradients are for atoms at rest. Vzz is the tensor's principal value of largest size. A coupling is the size of eQVzz/h, for the isotope's tabulated quadrupole moment Q (Stone, IAEA, INDC(NDS)-0833, 2021). A site's number counts its element's sites in the structure's order.", "The remaining notes are on the crystal's structure and ground state.", "The gap in r²SCAN+rVV10 is typically 20 to 30% too narrow, by our tests."], "structure": {"cell": {"a": 7.1, "c": 19.692}, "sites": [["Mg", "9b", 0.0051, 0.3132, 0], ["Ga", "3a", 0, 0, 0.1685], ["Ga", "3a", 0, 0, 0.5043], ["Se", "3a", 0, 0, 0.2913], ["Se", "3a", 0, 0, 0.628], ["Se", "3a", 0, 0, 0.9449], ["Se", "9b", 0.0167, 0.3346, 0.1316]], "relaxed_in": "r²SCAN+rVV10", "starting_structure": "a calculated one, made by putting other elements into a structure from the Materials Project or the Crystallography Open Database and relaxing it with the learned potential PET-OMat"}, "values": {"sites": {"Mg": {"Vzz_1e21_V_per_m2": -1.28, "asymmetry": 0.2, "isotope": "25Mg", "quadrupole_coupling_size_MHz": 6.15, "highest_NQR_line_MHz": 1.83}, "Ga1": {"Vzz_1e21_V_per_m2": 0.61, "asymmetry": 0.0, "Vzz_axis": "along c (towards a neighbouring Se)", "isotope": "69Ga", "quadrupole_coupling_size_MHz": 2.54, "highest_NQR_line_MHz": 1.27}, "Ga2": {"Vzz_1e21_V_per_m2": 0.163, "asymmetry": 0.0, "Vzz_axis": "along c (towards a neighbouring Se)", "isotope": "69Ga", "quadrupole_coupling_size_MHz": 0.672, "highest_NQR_line_MHz": 0.336}, "Se1": {"Vzz_1e21_V_per_m2": 18.4, "asymmetry": 0.0}, "Se2": {"Vzz_1e21_V_per_m2": 19.3, "asymmetry": 0.0}, "Se3": {"Vzz_1e21_V_per_m2": -1.4, "asymmetry": 0.0}, "Se4": {"Vzz_1e21_V_per_m2": -24.2, "asymmetry": 0.8}}}, "ground_state": {"method": "r²SCAN+rVV10", "program": "dft", "energy_above_hull_meV_per_atom": 55, "magnetic_order": "none"}, "notes_on_the_results": {"notes": ["By Löwdin's projections, Ga1's p orbital along the axis of Vzz holds 0.58 electrons, and the two across it 0.57 each on average; Ga2's p orbital along the axis of Vzz holds 0.58 electrons, and the two across it 0.56 each on average. These counts move charge from anions to cations, so they compare only between sites with like neighbours, and to about 0.03 electron. In our tests an imbalance of under 0.2 electron followed the gradient poorly."]}, "run_times": {"this_property": ["r²SCAN+rVV10 single point with electric field gradients (11 atoms, 162 k-points): 38 s on 4 vCPUs (AMD EPYC).", "r²SCAN+rVV10 single point (11 atoms, 162 k-points): 60 s on 4 vCPUs (AMD EPYC).", "Together these used 6.5 vCPU-minutes."]}}